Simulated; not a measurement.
{"formula": "MnCr2Se3S", "space_group": "Cm", "property": "a calculation that gave no result", "of": {"calculation": "magnetocrystalline anisotropy", "settings": {"functional": "r2SCAN", "self-consistent": false}}, "method": {"name": "magnetocrystalline anisotropy, for the crystal as relaxed in r²SCAN", "program": "dft"}, "notes": ["The remaining notes are on the crystal's structure and ground state.", "r²SCAN can choose the wrong magnetic order, or give one to a crystal that really has none."], "caution": "The crystal's structure or ground state is in some doubt; see the notes after the results.", "structure": {"cell": {"a": 13.469, "b": 3.651, "c": 6.307, "beta": 116.4}, "sites": [["Mn", "2a", 0, 0, 0], ["Cr", "2a", 0.2494, 0, 0.2541], ["Cr", "2a", 0.735, 0, 0.7711], ["Se", "2a", 0.3581, 0, 0.7086], ["Se", "2a", 0.6286, 0, 0.3158], ["Se", "2a", 0.865, 0, 0.2079], ["S", "2a", 0.1357, 0, 0.8337]], "relaxed_in": "r²SCAN", "starting_structure": "a calculated one from the Materials Project"}, "ground_state": {"method": "r²SCAN", "program": "dft", "energy_above_hull_meV_per_atom": 30, "magnetic_order": "antiferromagnetic"}, "notes_on_the_results": {"notes": ["The anisotropy is not settled, since the spins' response to spin–orbit coupling comes out unstable. An unstable response may be the method's fault, or the calculated collinear order may be no minimum.", "The remaining notes are on the crystal's structure and ground state.", "Without a U, the gap in r²SCAN of a compound with moments on an open d shell can be several times too narrow."]}, "run_times": {"this_calculation": ["r²SCAN single point with force-theorem magnetic anisotropy, stopped by an error, 3 runs (14 atoms, 70 k-points, spin-polarised): 1.9 to 3.5 min each on 16 vCPUs (AMD EPYC), summing to 7.3 min."]}}